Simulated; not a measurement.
{"formula": "UPo3", "space_group": "P2_1/m", "property": "orbital make-up of the electronic states", "method": {"name": "r²SCAN+rVV10, with Löwdin's projections of the states", "program": "our DFT code", "known_error": "In our tests on 61 crystals, our DFT code and VASP agreed within 0.05 eV on a centre and 1 point on a share nine times in ten, but another choice of orbitals often changes a share by 10 to 60% of itself, and typically moves a centre by 0.1 eV, or by 0.3 for an early metal's d and 0.7 for a metal's p."}, "notes": ["Our DFT code projects the states on free atoms' orbitals, made orthogonal by Löwdin's method, and our own script averages over energy, so counts and shares are approximate.", "A shell's centre is the mean energy of the middle 80% of its filled states, over all its element's atoms, and its marks are the means around their 10% and 90% points. Its count includes its share of the bonds, so a formally empty shell has one too.", "Energies are from the valence-band top, and states are counted down to −12 eV, or −17 for U 6d and Po 6p. A shell may have gaps between its marks, so its centre is a mean and needn't be a level. Weight in a distant band can pull a mark far out, and the centre too.", "In reality the 5f states of U are much changed by spin–orbit coupling and by correlation, which are left out, so their figures are only a rough guide.", "The shares of the highest filled and the lowest empty state are means over any states that are degenerate with them. Those within 0.3 eV can differ, since a flatter band nearby can outweigh that state.", "The rest of the states lies in shells that aren't named, such as most elements' outer s, or in no orbital, as between the atoms. Most metals' empty p shells aren't projected on, so their neighbours' counts and shares take in part of that weight.", "The d shell of U is wide enough to take in part of the neighbours' states, so its weight in the filled states can be too high.", "These states are calculated without spin–orbit coupling, which would split Po 6p, and could mix or swap the make-up of the band edges.", "The remaining notes are on the crystal's structure and ground state.", "One compound that might be among its lowest competing phases, U₁₁Po₂₀ (structure by analogy, space group P4, with 31 atoms in its primitive cell), went uncalculated, so the energy above the hull may be too low.", "Nearly all the compounds of Po from which the hull is built are copies of like elements' compounds, so a missing competing phase is likelier than usual.", "A partly filled 5f shell has several states in r²SCAN, and a calculation can end in one that is up to 0.1 eV per atom above the lowest, with another gap and another ranking of the magnetic orders. In our tests, r²SCAN's volumes for metals with moments on uranium ran from 4% too small to 7% too large.", "Without spin–orbit coupling, the gap in r²SCAN+rVV10 of a compound of Pb, Bi or Po can be far wider than the real one, as it is in PbTe and Bi₂Te₃.", "r²SCAN+rVV10 can choose the wrong magnetic order, or give one to a crystal that really has none."], "caution": "The crystal's structure or ground state is in some doubt; see the notes after the results.", "values": {"filled_shells": {"U 6d": {"electrons_per_atom": 2.5, "centre_eV": -2.77, "lower_mark_eV": -10.7, "upper_mark_eV": -0.7}, "U 5f": {"electrons_per_atom": 2.9, "centre_eV": -0.64, "lower_mark_eV": -1.6, "upper_mark_eV": -0.3}, "Po 6p": {"electrons_per_atom": 4.1, "centre_eV": -2.18, "lower_mark_eV": -4.1, "upper_mark_eV": -0.7}}, "shares_within_0.3_eV_of_the_valence_band_top_percent": {"U 5f": 60, "Po 6p": 33, "U 6d": 5, "the rest": 1}, "shares_within_0.3_eV_of_the_conduction_band_bottom_percent": {"Po 6p": 61, "U 5f": 29, "U 6d": 5, "the rest": 5}, "shares_of_the_highest_filled_state_percent": {"U 5f": 60, "Po 6p": 35, "U 6d": 4, "the rest": 1}, "shares_of_the_lowest_empty_state_percent": {"Po 6p": 74, "U 5f": 15, "U 6d": 5, "the rest": 7}}, "structure": {"cell": {"a": 6.386, "b": 4.319, "c": 10.656, "beta": 98.09}, "sites": [["U", "2e", 0.2193, 0.25, 0.3434], ["Po", "2e", 0.0607, 0.25, 0.8291], ["Po", "2e", 0.6049, 0.25, 0.8445], ["Po", "2e", 0.7352, 0.25, 0.4316]], "relaxed_in": "r²SCAN+rVV10", "starting_structure": "a guess, made by putting other elements into another crystal's structure, with its cell estimated from like compounds, by learned potentials and a fit to DFT's volumes"}, "ground_state": {"method": "r²SCAN+rVV10", "program": "our DFT code", "energy_above_hull_meV_per_atom": 80, "magnetic_order": "antiferromagnetic"}, "notes_on_the_results": {"notes": ["The remaining notes are on the crystal's structure and ground state.", "The crystal lies 80 meV per atom above another structure of this formula, one built by analogy with a form of UTe₃, in space group Cmcm.", "The ground state's moments on uranium are the spins alone, without the orbital moments that spin–orbit coupling brings. The real moments on uranium, and their order, may be quite different, and in many such metals they vanish."]}, "run_times": {"this_property": ["Our DFT code, r²SCAN+rVV10 single point with density of states (16 atoms, 96 k-points, 390-point k-mesh for the density of states, spin-polarised): 23 min on 16 vCPUs (Intel Xeon)."]}}